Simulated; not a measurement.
{"formula": "MgZn3S4", "space_group": "Pm", "property": "refractive index and optical absorption", "method": {"name": "r²SCAN by independent particles, moved to HSE06's gap, without excitons, local fields, phonons or spin–orbit coupling", "program": "dft", "known_error": "In our tests on 54 crystals with direct gaps over 1.2 eV, it missed the refractive index measured below the gap by 3% on average, while Abbe numbers were about a quarter too high, and absorption near the edge was often only half the measured."}, "notes": ["The onsets share the error of HSE06's gap. In our tests on 150 semiconductors to which it gave 1 to 4 eV, HSE06 missed the measured gap by 0.3 eV on average, and was up to about 1 eV too narrow in ionic ones.", "The remaining notes are on the crystal's structure and ground state.", "The gap in r²SCAN is typically 20 to 30% too narrow, by our tests."], "structure": {"cell": {"a": 6.308, "b": 3.856, "c": 6.694, "beta": 90.03}, "sites": [["Mg", "1a", 0, 0, 0], ["Zn", "1a", 0.4992, 0, 0.6632], ["Zn", "1b", 0.4993, 0.5, 0.17], ["Zn", "1b", 1, 0.5, 0.5004], ["S", "1a", 0.1276, 0, 0.6577], ["S", "1a", 0.6125, 0, 0.9988], ["S", "1b", 0.1301, 0.5, 0.1768], ["S", "1b", 0.6271, 0.5, 0.5006]], "relaxed_in": "r²SCAN", "starting_structure": "a calculated one from the Alexandria database"}, "values": {"refractive_index_at_long_wavelengths": 2.2, "electronic_permittivity": 4.83, "refractive_index_at_589_nm": 2.28, "refractive_index_at_589_nm_by_polarisation": {"along c": 2.27, "along b": 2.28, "along a": 2.28}, "birefringence_at_long_wavelengths": 0.012, "birefringence_at_589_nm": 0.013, "abbe_number": 21, "onset_of_direct_absorption_at_1_per_μm_eV": 3.62, "onset_above_band_gap_eV": 0.04, "onset_of_direct_absorption_at_10_per_μm_eV": 4.75, "direct_absorption_at_589_nm_per_μm": 0, "efficiency_of_an_ideal_solar_cell_0.5_μm_thick_by_direct_absorption_percent": 0.8}, "ground_state": {"method": "r²SCAN", "program": "dft", "energy_above_hull_meV_per_atom": 19, "magnetic_order": "none"}, "notes_on_the_results": {"notes": ["Every transition is moved up by 0.64 eV, which makes the least direct gap 3.58 eV, as in HSE06. That is also its band gap.", "The transition across r²SCAN's least direct gap, at Γ, is allowed: its Kane energy 2|p|²/m is 7.04 eV, as a mean over polarisations. That is summed over the 2 transitions within about 0.03 eV of the lowest. Another strong transition lies only 0.06 eV higher, and isn't counted.", "The polarisations' onsets lie close together: their spread, from where one reaches 1 per μm to where all do, is 0.06 eV.", "Up to 11 eV, the mean ε₂, smoothed, has peaks of 9.0 at 6.8 eV and 8.7 at 8.1 eV."]}, "run_times": {"this_property": ["HSE06 single point with band energies (8 atoms, 54 k-points, bands at 2 k-points): 14 s on 16 vCPUs (AMD EPYC).", "r²SCAN single point with independent-particle optics, 2 runs (8 atoms, 90 k-points): 10 s (1 k-point for the optics, 16 empty bands) and 2.1 min (32 empty bands) on 4 vCPUs (AMD EPYC).", "Together these used 13 vCPU-minutes."]}}